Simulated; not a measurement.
{"formula": "MnFe4Ga", "space_group": "P-1", "property": "plasma frequency and Fermi velocity", "method": {"name": "r²SCAN", "program": "The DFT code and BoltzTraP2 26.3.1", "known_error": "In our tests on 28 metals, its plasma frequencies missed the measured ones by 13% in the median and were mostly too high, most of all in the magnets Fe and FeSn, at 1.7 and 2.6 times the measured."}, "notes": ["BoltzTraP2 interpolated the bands from 5671 irreducible k-points. The sums over the Fermi surface are at 300 K, without spin–orbit coupling. The plasma frequency is Drude's, unscreened. All electrons are taken to have one mean free path λ, which isn't calculated. Correlations that make electrons heavier are left out.", "These are the figures of the magnetic order that is given, and can change much with that order.", "The remaining notes are on the crystal's structure and ground state.", "r²SCAN puts the magnetic metals Cr, Fe and Co too low in energy beside many of their compounds, so one that has been made can seem unstable, most of all where that element is among its competing phases.", "r²SCAN can give a metal moments that are too large, or that the real one lacks, and can choose the wrong order."], "structure": {"cell": {"a": 4.852, "b": 5.74, "c": 6.449, "alpha": 102.93, "beta": 110.39, "gamma": 106.95}, "sites": [["Mn", "2i", 0.2593, 0.2169, 0.0791], ["Fe", "2i", 0.2342, 0.3666, 0.7346], ["Fe", "2i", 0.2571, 0.6973, 0.0842], ["Fe", "2i", 0.2653, 0.5474, 0.4207], ["Fe", "2i", 0.261, 0.0355, 0.4119], ["Ga", "2i", 0.2276, 0.8672, 0.735]], "relaxed_in": "r²SCAN", "starting_structure": "a calculated one from the Alexandria database"}, "values": {"plasma_frequency_eV": 4.6, "rms_fermi_velocity_1e5_m_per_s": 4.17, "resistivity_times_mean_free_path_1e-16_ohm_m2": 13.2, "lowest_plasma_frequency_eV": 4.05, "highest_plasma_frequency_eV": 5.0, "resistivity_times_mean_free_path_along_best_axis_1e-16_ohm_m2": 11.4, "resistivity_times_mean_free_path_along_worst_axis_1e-16_ohm_m2": 16.2, "spin_polarisation_of_current_percent": 78}, "ground_state": {"method": "r²SCAN", "program": "dft", "energy_above_hull_meV_per_atom": 50, "magnetic_order": "ferromagnetic"}, "notes_on_the_results": {"notes": ["The plasma frequency is 5.00 eV at 18° from [1−11], 4.70 at 8° from [10−1] and 4.05 at 25° from the normal to the ac plane, with a root mean square of 4.60.", "The resistivity times λ is 11.4 × 10⁻¹⁶ Ω m² at 18° from [1−10], 12.7 at 14° from c and 16.2 at 20° from [111], with a harmonic mean of 13.2.", "The mean plasma frequency is 4.34 eV for the majority spin and 1.52 eV for the minority spin, which add in squares. In these sums the two spins have 0.17 and 0.41 states per eV and atom, with root-mean-square velocities of 7.33 and 1.63 × 10⁵ m/s. With one relaxation time, the current's spin polarisation is 78%, in favour of the majority spin."]}, "run_times": {"this_property": ["r²SCAN single point with band energies, 29 runs (12 atoms, 640 k-points, spin-polarised): from 54 s (bands at 258 k-points) to 96 s (bands at 354 k-points) on 16 vCPUs (AMD EPYC), summing to 39 min.", "BoltzTraP2, band interpolation and Boltzmann transport, 3 runs (12 atoms, 14 bands): from 14 s (282 irreducible k-points) to 35 s (1,996 irreducible k-points) on 4 vCPUs (AMD EPYC), summing to 65 s.", "BoltzTraP2, band interpolation and Boltzmann transport (12 atoms, 14 bands, 5,671 irreducible k-points): 88 s on 32 vCPUs (Intel Xeon).", "Together these used 11 vCPU-hours."]}}